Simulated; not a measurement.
{"step": "Ni(EtCp)2* → Ni(cyclo[C(CHCH3)CHCHCHCH])(EtCp)* + H*", "abbreviations": {"EtCp": "ethylcyclopentadienyl, C7H9"}, "face": "NiAl(100)", "about": "Part of a network of reactions for the thermal atomic layer deposition of NiAl on itself. The slab was cut from the crystal at rev-vdW-DF2's lattice (a = 2.881 Å), and is 8.6 Å thick, with its lowest 57% of atoms held and Al outermost. In rev-vdW-DF2 its surface energy is 26% above that of the lowest face that was tried, (110), at chemical potentials midway between those of the film's equilibria with its two neighbouring solids. In rev-vdW-DF2's tests of this slab with Cl, CO and an adatom, a finer k-mesh than the energies' moved an energy of adsorption by up to 0.02 eV (1.4%), a wider cell (where the site was the same) by 0.007 eV (0.4%), and more held layers by 0.03 eV (1.9%), where the percentages are of those energies' mean size.", "method": "Plane-wave PAW DFT in our DFT code. rev-vdW-DF2 made the structures and vibrations, from starts that learned potentials proposed, and r²SCAN+rVV10, optB88-vdW and RPBE are single points on those structures. optB88-vdW is close kin to rev-vdW-DF2, so their agreement shows little, and RPBE has no dispersion, so it binds large fragments too weakly. A star marks what is adsorbed. Each fragment is alone in its cell on a clean face, where a film that grows is crowded and rough. Energies are electronic, with no zero-point energy unless they say so. The slab is Al72Ni54, with its lowest 72 atoms held, in a cell of 1.49 nm² by 27.5 Å, with a dipole correction. Its k-mesh is 2×2 shifted for structures and 3×3 shifted for energies, which are extrapolated from a Gaussian smearing of 0.2 eV. Each energy had a search for lower electronic states. rev-vdW-DF2's also tested for a magnet, and the other methods have spin only where it found one. Wavenumbers are with the slab held still, so by the reduced mass the stretch of a bond to one of its atoms is too low, by up to about half where that atom is much the lighter. Reactants and products are each at their lowest found, and apart, from runs that aren't among those timed here. For a metal complex that any cycle doses, a whole silane, H2, O2, O3 and N2O, that is only among the forms in which it lands from the gas. Free molecules and solids were relaxed in rev-vdW-DF2 too, in cells and meshes of their own, and each method has one cutoff for them and the slab. Atoms count as bonded within 1.22 times the sum of their covalent radii plus 0.1 Å, and hollows of different stacking aren't told apart.", "search": "The learned potential PET-MAD began 18 scans and 40 guesses with the bonds half made, and refined the lowest, which it also tried at 24 other places. Another learned potential climbed from 32 copies of the lowest tops. DFT tried 4 of the lowest paths, and a lower one may exist. Moves between sites and conformers are taken to be faster than the step. One calculator jumped between all these structures, which is the likely cause of any warning on its trajectory's energy.", "known_errors": ["Against 15 barriers of small molecules on Ru, Rh, Ir and NiAl, derived from measurements (three are those of functionals that match molecular beams, one of them RPBE), the mean absolute error was 0.41 eV (46% of the mean size) in rev-vdW-DF2, 0.50 (55%) in r²SCAN+rVV10, 0.35 (39%) in optB88-vdW and 0.16 (18%) in RPBE. On average rev-vdW-DF2 put the 7 from the gas 0.56 eV (77%) too low, the 5 splittings on the surface 0.29 eV (31%) too low and the 3 recombinations 0.28 eV (22%) too high. In rev-vdW-DF2, 29 differences between them of over 0.2 eV (0.87 on average) were 58% off, and 86% had the right sign. So rev-vdW-DF2 missed our pass mark (0.2 eV and 25%, with differences under 50% off and 85% right in sign). RPBE met it. Trends between faces are barely tested. No measured case had a halogen, a precursor or a large ligand, or was on Mo or a silicide.", "In all 26 whole reactions that were checked against tabulated enthalpies (of metal halides, carbonyls and RuO₄), all four methods put the way from the gaseous precursor to the film too far uphill, by a mean 1.6 to 1.9 eV a molecule (47% to 57% of the mean size). Their spread doesn't show this error, and how it's shared among the steps is unknown.", "A random 162 steps were searched again on PET-MAD alone, about three times as hard and from another seed. In rev-vdW-DF2 its top was over 0.1 eV lower (about 14% of a typical barrier) in 24, and that much higher in 11. Only 10 of the lower ones were converged saddles that lead to the products, and those were at most 0.5 eV lower.", "As a test of the program alone, VASP made r²SCAN+rVV10 single points on the same structures for 1099 steps of smaller fragments without spin. Its barriers differed from our DFT code's by a mean 0.004 eV (0.6% of their mean size), and by at most 0.03."], "outcome": "The top is a saddle that was converged on DFT's forces, with a negative curvature along its mode. DFT relaxations from its two sides gave the structures before and after it. Those could stop at 0.05 eV/Å, so either may be a shelf and no true minimum.", "top_above_the_reactants_eV": {"rev-vdW-DF2": 0.9, "r²SCAN+rVV10": 0.96, "optB88-vdW": 0.88, "RPBE": 1.06, "range": "0.18 eV, 19% of their mean size (0.08 eV without RPBE)"}, "top_above_the_free_molecule_eV": {"rev-vdW-DF2": -1.44, "r²SCAN+rVV10": -1.17, "optB88-vdW": -1.52, "RPBE": 0.39, "range": "1.91 eV, 169% of their mean size (0.35 eV without RPBE)", "signs": "differ, but only by RPBE's"}, "reaction_energy_eV": {"rev-vdW-DF2": -3.11, "r²SCAN+rVV10": -3.27, "optB88-vdW": -3.19, "RPBE": -2.22, "range": "1.05 eV, 36% of their mean size (0.16 eV without RPBE)", "signs": "agree"}, "rates": {"about": "By transition-state theory, at kT/h over the highest in free energy of the top and the two sides, with no tunnelling, diffusion or count of equivalent paths. Where two fragments meet, a constant is per site, and is to be multiplied by both coverages. The adsorbate's atoms vibrate harmonically on a rigid slab, with imaginary modes and those under 50 cm⁻¹ raised to that, which understates the entropy of what is loosely bound.", "°C": [200, 300, 400], "forward": {"rev-vdW-DF2_zero_point_change_to_the_top_eV": -0.24, "rev-vdW-DF2_prefactor_over_the_top_at_300_°C_per_s": "1.3e+13", "log10_rate_constant_per_s": {"rev-vdW-DF2": [5.9, 7.3, 8.2], "r²SCAN+rVV10": [5.3, 6.7, 7.8], "optB88-vdW": [6.1, 7.4, 8.4], "RPBE": [4.3, 5.9, 7.1], "range": [1.8, 1.5, 1.3], "range_without_RPBE": [0.8, 0.7, 0.6]}}, "backward": {"rev-vdW-DF2_zero_point_change_to_the_top_eV": -0.01, "rev-vdW-DF2_prefactor_over_the_top_at_300_°C_per_s": "5.9e+13", "log10_rate_constant_per_s": {"rev-vdW-DF2": [-28.9, -21.4, -16.2], "r²SCAN+rVV10": [-31.2, -23.4, -17.8], "optB88-vdW": [-29.5, -21.9, -16.6], "RPBE": [-21.0, -14.9, -10.6], "range": [10.2, 8.5, 7.2], "range_without_RPBE": [2.3, 2.0, 1.6]}}, "from_the_gas": {"about": "Of an ideal gas that is trapped at every collision, and then either leaves or takes this step, on 15 sites a nm².", "collisions_per_site_and_s_at_10_Pa": [5200.0, 4700.0, 4300.0], "log10_chance_per_collision": {"rev-vdW-DF2": [0.0, 0.0, 0.0], "r²SCAN+rVV10": [0.0, 0.0, 0.0], "optB88-vdW": [0.0, 0.0, 0.0], "RPBE": [-8.9, -8.5, -8.1], "range": [8.9, 8.5, 8.1], "range_without_RPBE": [0.0, 0.0, 0.0]}}}, "in_rev-vdW-DF2": {"apart": {"Ni(EtCp)2*": "C to 1 Al (×2)", "Ni(cyclo[C(CHCH3)CHCHCHCH])(EtCp)*": "Ni to 4 Al and 1 Ni; C to 1 Al (×6)", "H*": "H to 1 Al"}, "along_the_path": {"before": {"eV_against_the_top_on_the_structures_mesh": -0.89, "parting_C22–H24_Å": 1.12, "bonded": "C to 1 Al (×3)"}, "top": {"eV_against_the_top_on_the_structures_mesh": 0.0, "parting_C22–H24_Å": 1.77, "bonded": "H to 1 Al; C to 1 Al (×3)"}, "after": {"eV_against_the_top_on_the_structures_mesh": -1.02, "parting_C22–H24_Å": 2.96, "bonded": "C to 1 Al (×5); H to 1 Al"}}, "at_the_top": {"bonds_to_the_slab_Å": {"H24–Al(s)": [1.71], "C26–Al(s)": [2.06], "C28–Al(s)": [2.09], "C32–Al(s)": [2.22]}, "own_bonds_Å": {"C2–C6": 1.53, "Ni1–C9": 2.11, "C6–C9": 1.5, "Ni1–C10": 2.17, "C9–C10": 1.43, "Ni1–C12": 2.13, "C10–C12": 1.43, "Ni1–C14": 2.1, "C12–C14": 1.43, "Ni1–C16": 2.06, "C9–C16": 1.45, "C14–C16": 1.42, "C18–C22": 1.5, "Ni1–C25": 2.17, "C22–C25": 1.41, "C25–C26": 1.5, "C26–C28": 1.56, "Ni1–C30": 1.96, "C28–C30": 1.5, "Ni1–C32": 2.0, "C25–C32": 1.5, "C30–C32": 1.49}, "bader_charge_e": -2.13, "bader_charges_e": {"Ni1": 0.59, "C2": 0.03, "C6": 0.07, "C9": -0.09, "C10": -0.11, "C12": -0.12, "C14": -0.11, "C16": -0.12, "C18": 0.03, "C22": -0.01, "C25": -0.1, "C26": -0.55, "C28": -0.55, "C30": -0.21, "C32": -0.53}, "work_function_eV": {"clean": 4.24, "with_it": 3.78}, "largest_move_of_a_slab_atom_Å": 0.16, "wavenumbers_cm-1": "690i 36 38 42 61 77 83 89 101 112 130 138 173 180 222 234 243 281 292 319 354 406 422 424 473 491 554 570 578 581 596 623 624 691 735 757 763 772 782 795 815 826 832 842 858 884 895 931 941 958 966 990 1004 1012 1027 1029 1032 1041 1056 1113 1147 1180 1184 1200 1220 1239 1245 1252 1293 1306 1329 1347 1352 1359 1393 1411 1420 1422 1434 1448 1456 1471 2885 2890 2900 2923 2927 2930 2936 2937 2981 2985 3003 3006 3065 3121 3126 3140 3147", "structure_Å": "Ni1 0.00 0.00 3.98; C2 -0.35 -3.80 4.01; H3 0.02 -4.78 3.69; H4 -0.65 -3.24 3.11; H5 -1.25 -3.96 4.62; C6 0.73 -3.04 4.80; H7 1.65 -2.98 4.20; H8 1.00 -3.63 5.69; C9 0.33 -1.66 5.23; C10 -0.99 -1.18 5.51; H11 -1.91 -1.74 5.39; C12 -0.89 0.18 5.92; H13 -1.73 0.83 6.17; C14 0.49 0.55 5.95; H15 0.89 1.52 6.23; C16 1.25 -0.58 5.51; H17 2.33 -0.63 5.41; C18 -1.24 3.80 3.44; H19 -0.69 3.89 4.40; H20 -0.65 4.35 2.69; H21 -2.20 4.33 3.56; C22 -1.44 2.37 3.05; H23 -2.27 1.84 3.53; H24 -2.59 2.58 1.72; C25 -0.39 1.59 2.56; C26 0.95 2.04 2.04; H27 1.40 2.85 2.62; C28 1.83 0.75 1.97; H29 2.63 0.76 2.72; C30 0.83 -0.34 2.25; H31 1.09 -1.41 2.16; C32 -0.55 0.18 2.08; H33 -1.44 -0.45 2.28; Al(s) -3.20 2.58 0.12; Al(s) 0.78 2.60 0.06; Al(s) 2.75 0.54 0.11; Al(s) -1.18 0.49 -0.03"}}, "notes": ["Ni(EtCp)2* is taken as it lands from the gas, with no full bond from its Ni to the slab. A form with one may be much lower, and may be the one in which it lands on another face.", "Whatever has over nine atoms other than H is in a wider cell than the rest. Each energy is taken against its own cell's clean slab."], "doubts": ["Some of these results are doubtful; see the notes after them."], "notes_on_the_results": {"doubts": ["Ni(cyclo[C(CHCH3)CHCHCHCH])(EtCp)* is 0.38 eV higher in rev-vdW-DF2 in the lowest pose found with no bond past the usual limit."]}, "run_times": ["a search for a fragment's poses with the learned potential PET-MAD (159 atoms): 1,637 s on 16 vCPUs (Intel Xeon).", "a search for a step's saddles with the learned potential PET-MAD (159 atoms): 2,165 s on 16 vCPUs (Intel Xeon).", "rev-vdW-DF2 search for a saddle and its ends in our DFT code, with the learned potential PET-MAD choosing the steps, 2 runs (159 atoms): 1,260 to 6,159 s each on 16 vCPUs (AMD EPYC, Intel Xeon).", "rev-vdW-DF2 relaxation of a slab in our DFT code (126 atoms): 69 s on 16 vCPUs (Intel Xeon).", "rev-vdW-DF2 single point on a slab in our DFT code, with a search for lower electronic states, 3 runs (126 to 159 atoms): 41 to 1,402 s each on 16 vCPUs (AMD EPYC, Intel Xeon).", "r²SCAN+rVV10 single point on a slab in our DFT code, with a search for lower electronic states, 2 runs (126 to 159 atoms): 311 to 357 s each on 16 vCPUs (AMD EPYC, Intel Xeon).", "optB88-vdW single point on a slab in our DFT code, with a search for lower electronic states, 2 runs (126 to 159 atoms): 87 to 259 s each on 16 vCPUs (AMD EPYC, Intel Xeon).", "RPBE single point on a slab in our DFT code, with a search for lower electronic states, 2 runs (126 to 159 atoms): 179 to 196 s each on 16 vCPUs (Intel Xeon).", "searches for saddles and their ends with a learned potential, and not DFT (159 atoms): 22 s on one shared H100.", "rev-vdW-DF2 force constants of an adsorbate by finite differences in our DFT code, 6 runs (159 atoms): 894 to 1,781 s each on 16 vCPUs (AMD EPYC, Intel Xeon)."]}